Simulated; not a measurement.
{"formula": "V8Ga2C3N3", "space_group": "P-3m1", "property": "plasma frequency and Fermi velocity", "method": {"name": "r²SCAN", "program": "The DFT code and BoltzTraP2 26.3.1", "known_error": "In our tests on 28 metals, its plasma frequencies missed the measured ones by 13% in the median and were mostly too high, most of all in the magnets Fe and FeSn, at 1.7 and 2.6 times the measured."}, "notes": ["BoltzTraP2 interpolated the bands from 513 irreducible k-points. The sums over the Fermi surface are at 300 K, without spin–orbit coupling, averaged over magnetic domains. The plasma frequency is Drude's, unscreened. All electrons are taken to have one mean free path λ, which isn't calculated. Correlations that make electrons heavier are left out.", "These are the figures of the magnetic order that is given, and can change much with that order.", "The remaining notes are on the crystal's structure and ground state.", "r²SCAN can give a metal moments that are too large, or that the real one lacks, and can choose the wrong order."], "caution": "The crystal's structure or ground state is in some doubt; see the notes after the results.", "structure": {"cell": {"a": 2.91, "c": 22.612}, "sites": [["V", "2c", 0, 0, 0.1549], ["V", "2c", 0, 0, 0.3423], ["V", "2d", "1/3", "2/3", 0.0545], ["V", "2d", "1/3", "2/3", 0.4461], ["Ga", "2d", "1/3", "2/3", 0.2487], ["C", "1a", 0, 0, 0], ["C", "2d", "1/3", "2/3", 0.8918], ["N", "1b", 0, 0, 0.5], ["N", "2d", "1/3", "2/3", 0.6087]], "relaxed_in": "r²SCAN", "starting_structure": "a calculated one from the Open Quantum Materials Database"}, "values": {"plasma_frequency_eV": 1.73, "rms_fermi_velocity_1e5_m_per_s": 1.57, "resistivity_times_mean_free_path_1e-16_ohm_m2": 29.8, "lowest_plasma_frequency_eV": 0.49, "highest_plasma_frequency_eV": 2.09, "resistivity_times_mean_free_path_along_best_axis_1e-16_ohm_m2": 20.5, "resistivity_times_mean_free_path_along_worst_axis_1e-16_ohm_m2": 307}, "ground_state": {"method": "r²SCAN", "program": "dft", "energy_above_hull_meV_per_atom": 59, "magnetic_order": "antiferromagnetic"}, "notes_on_the_results": {"notes": ["The plasma frequency is 2.09 eV in the ab plane and 0.49 along c, with a root mean square of 1.73. On their own k-mesh, these sums have 0.48 states per eV and atom at the Fermi level.", "The resistivity times λ is 20.5 × 10⁻¹⁶ Ω m² in the ab plane and 307 along c, with a harmonic mean of 29.8.", "The remaining notes are on the crystal's structure and ground state.", "In its magnetic order, a distortion strains the crystal by up to 0.5% and shifts atoms by up to 0.09 Å, which is averaged out in the structure that is given."]}, "run_times": {"this_property": ["r²SCAN single point with band energies, 6 runs (32 atoms, 576 k-points, spin-polarised): from 2.8 min (bands at 213 k-points) to 4.3 min (bands at 320 k-points) on 16 vCPUs, summing to 20 min.", "BoltzTraP2, band interpolation and Boltzmann transport, 3 runs (32 atoms): from 6 s (28 bands, 73 irreducible k-points) to 7 s (30 bands, 513 irreducible k-points) on 4 vCPUs (AMD EPYC), summing to 19 s.", "Together these used 5.3 vCPU-hours."]}}